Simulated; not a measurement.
{"formula": "C4H6ClLiN2", "space_group": "Pca2_1", "property": "Seebeck coefficient against doping and temperature", "of": {"carriers": "electrons"}, "method": {"name": "Boltzmann equation at a constant relaxation time, on HSE06's bands with spin–orbit coupling, as our own script fitted them to its levels and r²SCAN's", "program": "The DFT code and BoltzTraP2 26.3.1", "known_error": "In our only tests with gaps over 1 eV in r²SCAN, on three oxides and TiCoSb, whose gaps reach 2.2 eV, it fell short of all 14 measured coefficients, typically by a third."}, "notes": ["BoltzTraP2 interpolated the bands from 60 k-points that symmetry leaves distinct, and misses further points near the edges by about 1 meV.", "Each mass is that of one parabolic band with as many electrons and the same conductivity or Seebeck coefficient.", "The values without an axis are for grains of all orientations side by side.", "While one sign of carrier conducts, the coefficient depends on how the relaxation time changes with energy, and not on its length. The second set of values has scattering in proportion to the density of states, which in doped crystals missed measurements by more, nearly always falling short, and sometimes had the wrong sign.", "Doping only moves the Fermi level in the static crystal's bands, which is crude at 10²¹ per cm³. Phonon drag and polarons are left out, and whether the crystal can be so doped or so heated isn't calculated.", "The remaining notes are on the crystal's structure and ground state.", "The gap in r²SCAN+rVV10 is typically 20 to 30% too narrow, by our tests."], "caution": "Some of these results are doubtful; see the notes after them.", "structure": {"cell": {"a": 7.314, "b": 12.558, "c": 7.405}, "sites": [["Li", "4a", 0.0927, 0.2463, 0], ["C", "4a", 0.0432, 0.8801, 0.0411], ["C", "4a", 0.0481, 0.9942, 0.0242], ["C", "4a", 0.0826, 0.5476, 0.0289], ["C", "4a", 0.2288, 0.6219, -0.0008], ["N", "4a", 0.0535, 0.0856, 1.0103], ["N", "4a", 0.1517, 0.6804, 0.4777], ["H", "4a", -0.0303, 0.5884, 0.097], ["H", "4a", 0.0009, 0.8435, 0.9137], ["H", "4a", 0.0552, 0.1436, 0.6446], ["H", "4a", 0.0343, 0.5173, 0.8995], ["H", "4a", 0.1321, 0.4806, 0.1101], ["H", "4a", 0.1786, 0.8507, 0.0776], ["Cl", "4a", 0.22, 0.3035, 0.2688]], "relaxed_in": "r²SCAN+rVV10", "starting_structure": "a measured one from the Crystallography Open Database"}, "values": {"net_doping_per_cm3": [1e+18, 1e+19, 1e+20, 1e+21], "seebeck_coefficient_microvolt_per_K": {"300 K": [-620, -422, -230, -82], "600 K": [-721, -523, -326, -146], "900 K": [-775, -577, -379, -190]}, "seebeck_coefficient_with_scattering_by_density_of_states_microvolt_per_K": {"300 K": [-561, -363, -170, -8], "600 K": [-658, -460, -263, -85], "900 K": [-722, -524, -327, -144]}, "seebeck_coefficient_by_axis_microvolt_per_K": {"a": {"300 K": [-636, -438, -246, -99], "600 K": [-742, -544, -348, -167], "900 K": [-794, -596, -398, -207]}, "b": {"300 K": [-576, -378, -194, -118], "600 K": [-714, -516, -322, -152], "900 K": [-780, -581, -385, -198]}, "c": {"300 K": [-619, -421, -226, -64], "600 K": [-705, -507, -310, -125], "900 K": [-756, -558, -360, -169]}}, "conductivity_over_relaxation_time_1e18_per_ohm_m_s": {"300 K": [0.0071, 0.07, 0.66, 4.1], "600 K": [0.0039, 0.039, 0.38, 2.9], "900 K": [0.0027, 0.027, 0.27, 2.3]}, "conductivity_over_relaxation_time_by_axis_1e18_per_ohm_m_s": {"a": {"300 K": [0.0073, 0.072, 0.7, 5.0], "600 K": [0.0047, 0.047, 0.46, 3.9], "900 K": [0.0036, 0.036, 0.35, 3.2]}, "b": {"300 K": [0.0022, 0.022, 0.18, 0.94], "600 K": [0.001, 0.01, 0.097, 0.74], "900 K": [0.0007, 0.007, 0.068, 0.59]}, "c": {"300 K": [0.012, 0.12, 1.1, 6.4], "600 K": [0.0061, 0.06, 0.58, 4.2], "900 K": [0.0039, 0.038, 0.38, 3.1]}}, "fermi_level_above_the_conduction_band_bottom_eV": {"300 K": [-0.13, -0.07, -0.01, 0.08], "600 K": [-0.33, -0.21, -0.09, 0.05], "900 K": [-0.55, -0.37, -0.19, 0.0]}, "conductivity_mass_in_electron_masses": {"300 K": [4.0, 4.0, 4.3, 6.8], "600 K": [7.2, 7.2, 7.4, 9.6], "900 K": [10, 10, 11, 12]}, "seebeck_mass_in_electron_masses": {"300 K": [2.7, 2.7, 2.7, 2.9], "600 K": [2.9, 2.9, 2.9, 2.9], "900 K": [3.0, 3.0, 3.0, 2.9]}, "highest_power_factor_over_relaxation_time_1e10_W_per_m_K2_s": {"300 K": 3.9, "600 K": 6.5, "900 K": 8.2}, "doping_at_that_power_factor_per_cm3": {"300 K": 2e+20, "600 K": 6e+20, "900 K": 1e+21}, "seebeck_coefficient_at_that_power_factor_microvolt_per_K": {"300 K": -164, "600 K": -179, "900 K": -190}, "gap_of_these_bands_eV": 6.15}, "ground_state": {"method": "r²SCAN+rVV10", "program": "dft", "energy_above_hull_meV_per_atom": 210, "magnetic_order": "none"}, "notes_on_the_results": {"notes": ["The bands are r²SCAN's, corrected by a fit to HSE06's own levels at 59 k-points. Near the edges the fit misses a point that is left out of it by about 26 meV, on average.", "The bands have a gap of 6.15 eV, against a gap of 5.14 eV in r²SCAN with spin–orbit coupling.", "Within 0.3 eV of their bottom, the conduction bands have minima at the zone-boundary point k = (0, 0.5, 0) (one valley), at Γ (one valley, 0.08 eV higher), at the zone-boundary point k = (0, 0.5, 0) (one valley, 0.14 eV higher), at the zone-boundary point k = (0.5, 0, 0) (one valley, 0.15 eV higher) and further off at other points. Here k is in the reciprocal axes of the conventional cell. Near the conduction band's bottom the fit misses one of HSE06's own levels by 116 meV, so a valley there may be only the fit's, and the electrons' masses and coefficients may be well off. Valleys with a barrier of under 15 meV between them count as one.", "The highest power factor is sought among the dopings of 10¹⁷ to 10²¹ per cm³ that give the coefficient the carriers' own sign, and leave the Fermi level within 0.5 eV of the gap. At 900 K it is still rising at one of those limits.", "The remaining notes are on the crystal's structure and ground state.", "Its volume ends 8% smaller than in the measured structure from which it began. The calculation leaves out thermal and zero-point expansion."]}, "run_times": {"this_property": ["r²SCAN single point (56 atoms, 18 k-points): 32 s on 4 vCPUs (AMD EPYC).", "r²SCAN single point (56 atoms, 75 k-points): 20 s on 16 vCPUs (AMD EPYC).", "r²SCAN single point with band energies, 2 runs (56 atoms, 18 k-points): 19 s (bands at 4 k-points) and 36 s (bands at 37 k-points) on 16 vCPUs (AMD EPYC).", "r²SCAN+SOC single point with band energies, 3 runs (56 atoms, 18 k-points): from 27 s (bands at 18 k-points) to 2.6 min (bands at 66 k-points) on 16 vCPUs, summing to 4.4 min.", "Gaussian-process model of a hybrid's correction to the bands, 5 runs: 1 to 4 s each on 4 vCPUs (Intel Xeon), summing to 12 s.", "HSE06+SOC single point with band energies, 5 runs (56 atoms, 8 k-points, light settings): from 4.7 min to 7.7 min (both of those: bands at 12 k-points) on 32 vCPUs (Intel Xeon), summing to 30 min.", "BoltzTraP2, band interpolation and Boltzmann transport (56 atoms, 60 bands, 60 irreducible k-points): 7 s on 4 vCPUs (Intel Xeon).", "BoltzTraP2, band interpolation and search for valleys (56 atoms, 60 bands, 60 irreducible k-points): 3 s on 4 vCPUs (Intel Xeon).", "Together these used 18 vCPU-hours."]}}